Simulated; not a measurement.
{"material": "amorphous SiO₂/largely crystalline HfO₂ with an oxide layer of 75% Gd and 25% Ca", "family": "dipole layers between amorphous silica and largely crystalline hafnia", "design": {"dopant": "Gd", "codopant": "Ca", "share": 25}, "added_cations_1e14_per_cm2": {"Ca": 1.81, "Gd": 5.44}, "method": "Learned potentials made this structure. NEP89 quenched the two films, and PET-MAD relaxed them, and then, with every mass set to 25 u, melted the middle of the stack at 5000 K, held it at 3200 K for 4.5 ps, cooled it to 1400 K in 9 ps and then to 100 K, and relaxed it. r²SCAN in VASP at 420 eV (PAW, Γ point, dipole correction) then relaxed it for up to 12 steps, towards 0.12 eV/Å. Atoms tagged 0 stayed where the potentials put them, and those tagged 2 moved as one body. A threshold shift is the vacuum step of a blank, which is the same stack with a layer of HfO₂, less this stack's. The learned potential is poor for open 4f shells, so it melted Y in place of Gd, and only the DFT relaxation tells the two apart. There Gd is trivalent, with its 4f electrons held in the core, so their levels are left out of the gap. Our DFT code has no PAW file of Eu, Gd or Yb with 4f in the core, so VASP calculated these cells. The undoped ones are our DFT code's.", "check_against_measurements": "This method missed its check: for six elements, differences between mean shifts were 0.32 V off, where 0.25 was allowed and predicting no change gives 0.44. That supports a large change's direction, and not its size. The other quantities are unchecked. No measured shift was compared for Ca. Measured with Gd alone, in other stacks: about −0.35 V from a cap of unknown dose, though +0.11 V without the gate's silicon overlayer (Caraveo-Frescas et al., Applied Physics Letters, 2012).", "limits": "There is no silicon channel, gate metal or fixed charge, and the layer was put at the interface by hand. The potentials have no explicit long-range electrostatics. PET-MAD's energies favour large dipoles more than r²SCAN's do, so it probably exaggerates differences between layers. The slab's free faces can set its gap. The melt's height is fixed by an assumed volume for each oxide, which the added thickness mostly repeats.", "note": "This is one small glass. Its step scatters from glass to glass by 0.6 to 1.2 V, depending on the layer, so only the mean of many is a prediction. A state's shares are of its weight inside VASP's PAW spheres, and another division would give other shares.", "zero_of_the_shifts": "The blank only adds HfO₂ to HfO₂, which should shift nothing, yet its vacuum step lies 0.26 ± 0.05 V from that of the stack with no layer, for an unknown cause. So the zero of these shifts is unsure by about that much, and those from the blank were mostly more negative than the measured ones.", "threshold_shift_of_all_cells_V": {"mean": -0.67, "standard_error": 0.079, "cells": 127, "mean_from_the_stack_with_no_layer": -0.409}, "r2SCAN": {"vacuum_step_hafnia_less_silica_eV": -0.582, "slab_gap_eV": 4.468, "highest_filled_state_shares": {"Si": 0.0, "O": 0.94, "Hf": 0.06, "Ca": 0.0, "Gd": 0.0}, "lowest_empty_state_shares": {"Si": 0.04, "O": 0.22, "Hf": 0.56, "Ca": 0.0, "Gd": 0.18}, "threshold_shift_V": -0.666, "largest_force_left_eV_per_angstrom": 0.072, "dopants": {"Ca": {"effective_coordination_number": 5.0, "oxygen_bond_angstrom": 2.37, "share_of_its_oxygens_on_Si": 0.45, "share_of_its_oxygens_on_Hf": 0.55}, "Gd": {"effective_coordination_number": 5.56, "oxygen_bond_angstrom": 2.313, "share_of_its_oxygens_on_Si": 0.61, "share_of_its_oxygens_on_Hf": 0.61}}, "Si_O_Si_bridges": 40, "oxygens_on_one_Si": 16, "O_O_bonds": 0}, "structure_from_the_learned_potentials": {"cell_angstrom": [10.5, 10.5, 29.0], "elements": "Si O O O O O O Si O Si O O Si O Si Si O O O O O O O Si O Si Si Si O Si O O Si O Si O O O Si Si O O O O O O Si Si O O O O O O Si Si O O O O O Si Si O O O O Si O Si O Si Hf O O Hf O O Hf Hf Hf O O Hf O O Hf O O O O O O Hf Hf O O Hf O O O O O O O O Hf O O Hf O O Hf Hf O O Hf O O O O O O Hf O Hf O O O Hf O O O Hf Hf Hf Hf O O O O O Hf Hf O Ca Ca O O O Gd O Gd Gd O O O Gd O O Gd O Gd", "tags": "1110101010101110100110010101011000111110100101100001110011010011010000012111122211122211212122121112111211122212212212112221211112122121212122221111111111111111111", "positions_angstrom": [[7.208, 2.358, 10.754], [2.23, 9.457, 11.894], [9.727, 3.224, 13.631], [4.388, 4.452, 6.045], [2.588, 6.934, 11.337], [7.135, 4.186, 5.978], [1.016, 4.957, 14.67], [8.097, 5.47, 6.354], [8.437, 1.616, 11.366], [2.338, 1.19, 5.79], [6.356, 1.386, 9.762], [5.652, 2.505, 7.423], [5.317, 7.831, 9.635], [7.772, 6.265, 10.131], [7.986, 6.558, 15.583], [0.326, 8.301, 8.415], [5.044, 2.745, 14.359], [5.387, 7.601, 8.023], [7.51, 8.94, 6.956], [10.276, 0.104, 12.812], [4.088, 5.711, 12.979], [2.685, 3.723, 7.758], [7.8, 0.941, 7.547], [9.95, 4.413, 14.693], [9.202, 10.196, 5.401], [5.871, 1.906, 13.216], [0.176, 9.542, 5.732], [10.464, 8.392, 15.411], [9.549, 5.746, 5.653], [2.783, 2.811, 10.778], [8.918, 8.313, 11.638], [5.148, 8.707, 5.761], [6.307, 1.23, 8.194], [0.181, 9.492, 7.346], [2.579, 8.497, 10.688], [3.298, 4.348, 10.864], [9.36, 8.201, 9.147], [5.002, 6.421, 10.46], [7.404, 5.041, 9.103], [5.132, 10.328, 6.017], [6.105, 2.805, 11.905], [1.743, 5.409, 5.817], [5.978, 4.854, 8.259], [9.881, 3.963, 16.289], [0.517, 6.892, 7.624], [3.514, 1.992, 9.548], [3.812, 5.796, 11.384], [0.481, 6.482, 6.05], [0.49, 7.967, 5.265], [2.345, 2.781, 5.332], [3.814, 0.568, 5.472], [4.049, 8.758, 10.03], [1.492, 8.543, 9.484], [8.736, 5.51, 14.578], [2.765, 4.144, 6.187], [6.256, 7.944, 6.692], [7.639, 3.705, 9.952], [7.662, 6.086, 17.125], [8.501, 5.274, 7.929], [2.444, 2.088, 12.145], [6.557, 0.323, 5.354], [7.849, 10.387, 6.285], [9.444, 9.203, 12.9], [6.73, 8.526, 10.115], [1.267, 0.123, 5.16], [1.309, 2.749, 9.81], [5.297, 0.058, 7.643], [2.272, 2.344, 8.503], [1.971, 1.234, 7.373], [5.749, 4.013, 6.869], [7.004, 6.656, 6.074], [8.226, 7.837, 10.24], [9.923, 2.217, 23.405], [3.91, 2.832, 19.243], [6.449, 3.593, 19.292], [0.716, 5.838, 19.608], [9.126, 7.684, 15.981], [3.525, 3.966, 23.831], [2.083, 7.465, 22.31], [4.674, 5.714, 23.398], [4.787, 4.209, 18.212], [2.09, 7.46, 20.105], [1.456, 2.364, 17.853], [9.921, 5.716, 23.413], [5.923, 5.715, 21.813], [5.965, 0.464, 23.779], [5.416, 1.678, 19.84], [1.433, 4.007, 20.15], [8.774, 7.468, 23.84], [5.925, 1.275, 17.878], [8.777, 0.473, 23.84], [10.214, 7.84, 19.219], [8.774, 3.965, 23.835], [4.672, 9.212, 23.403], [8.346, 7.396, 18.627], [0.673, 9.21, 21.828], [7.276, 0.661, 20.163], [0.666, 2.189, 19.7], [6.222, 3.864, 16.586], [0.716, 3.968, 23.778], [4.668, 8.303, 17.54], [3.587, 6.448, 15.616], [2.245, 9.299, 17.943], [3.201, 9.213, 22.016], [9.352, 5.456, 19.111], [1.794, 0.551, 20.247], [1.572, 3.861, 16.419], [8.452, 2.218, 22.016], [0.717, 0.467, 23.778], [7.338, 7.467, 22.306], [1.538, 5.569, 17.747], [3.525, 7.465, 23.83], [9.924, 9.216, 23.415], [2.974, 7.164, 17.321], [8.452, 9.219, 22.029], [3.197, 5.715, 22.014], [1.303, 0.589, 16.826], [0.68, 2.216, 21.822], [4.498, 10.412, 19.466], [10.401, 0.175, 18.556], [0.671, 5.72, 21.826], [3.204, 2.214, 22.021], [5.966, 3.972, 23.778], [8.333, 0.579, 18.468], [3.526, 0.463, 23.834], [1.102, 9.241, 19.619], [8.236, 1.648, 16.654], [3.573, 3.927, 16.482], [3.798, 8.798, 14.018], [7.339, 0.468, 22.312], [7.177, 7.421, 20.14], [8.45, 5.718, 22.025], [5.965, 7.461, 23.774], [4.436, 10.214, 17.444], [7.336, 3.968, 22.306], [6.328, 1.895, 15.97], [4.672, 2.215, 23.41], [7.92, 9.235, 18.019], [5.926, 2.221, 21.828], [3.114, 0.428, 16.066], [0.715, 7.467, 23.788], [5.926, 9.211, 21.821], [2.087, 3.964, 22.305], [2.088, 0.464, 22.307], [7.229, 1.664, 14.117], [5.002, 8.086, 19.913], [10.466, 2.116, 11.668], [5.731, 10.436, 15.804], [8.189, 9.532, 13.866], [4.156, 6.025, 18.584], [2.421, 7.184, 13.876], [6.588, 6.938, 14.863], [8.261, 3.969, 17.928], [5.979, 9.089, 14.185], [5.137, 0.481, 12.98], [0.998, 1.942, 15.376], [10.421, 9.982, 15.768], [9.357, 1.209, 14.564], [0.009, 8.193, 13.76], [9.283, 2.432, 19.174], [4.992, 4.974, 14.904], [1.368, 7.764, 15.865], [2.982, 0.277, 13.468]]}, "structure_after_r2SCAN": {"cell_angstrom": [10.5, 10.5, 29.0], "elements": "Si O O O O O O Si O Si O O Si O Si Si O O O O O O O Si O Si Si Si O Si O O Si O Si O O O Si Si O O O O O O Si Si O O O O O O Si Si O O O O O Si Si O O O O Si O Si O Si Hf O O Hf O O Hf Hf Hf O O Hf O O Hf O O O O O O Hf Hf O O Hf O O O O O O O O Hf O O Hf O O Hf Hf O O Hf O O O O O O Hf O Hf O O O Hf O O O Hf Hf Hf Hf O O O O O Hf Hf O Ca Ca O O O Gd O Gd Gd O O O Gd O O Gd O Gd", "tags": "1110101010101110100110010101011000111110100101100001110011010011010000012111122211122211212122121112111211122212212212112221211112122121212122221111111111111111111", "positions_angstrom": [[7.166, 2.328, 10.777], [2.186, 9.517, 11.849], [9.624, 3.125, 13.545], [4.388, 4.452, 6.045], [2.554, 6.957, 11.302], [7.135, 4.186, 5.978], [0.86, 4.826, 14.687], [8.097, 5.47, 6.354], [8.376, 1.553, 11.388], [2.338, 1.19, 5.79], [6.341, 1.363, 9.758], [5.652, 2.505, 7.423], [5.298, 7.827, 9.631], [7.763, 6.242, 10.124], [7.824, 6.434, 15.54], [0.326, 8.301, 8.415], [4.816, 2.574, 14.321], [5.387, 7.601, 8.023], [7.51, 8.94, 6.956], [10.235, 0.03, 12.815], [4.022, 5.684, 12.942], [2.685, 3.723, 7.758], [7.8, 0.941, 7.547], [9.802, 4.281, 14.648], [9.202, 10.196, 5.401], [5.723, 1.809, 13.182], [0.176, 9.542, 5.732], [10.303, 8.266, 15.398], [9.549, 5.746, 5.653], [2.74, 2.818, 10.776], [8.901, 8.26, 11.613], [5.148, 8.707, 5.761], [6.307, 1.23, 8.194], [0.181, 9.492, 7.346], [2.563, 8.53, 10.682], [3.228, 4.365, 10.82], [9.355, 8.183, 9.132], [4.97, 6.415, 10.444], [7.404, 5.014, 9.108], [5.132, 10.328, 6.017], [6.028, 2.748, 11.904], [1.743, 5.409, 5.817], [5.978, 4.854, 8.259], [9.683, 3.705, 16.197], [0.517, 6.892, 7.624], [3.504, 2.004, 9.559], [3.761, 5.801, 11.352], [0.481, 6.482, 6.05], [0.49, 7.967, 5.265], [2.345, 2.781, 5.332], [3.814, 0.568, 5.472], [4.044, 8.762, 10.036], [1.498, 8.559, 9.459], [8.588, 5.378, 14.555], [2.765, 4.144, 6.187], [6.256, 7.944, 6.692], [7.608, 3.674, 9.963], [7.465, 5.947, 17.062], [8.501, 5.274, 7.929], [2.38, 2.117, 12.147], [6.557, 0.323, 5.354], [7.849, 10.387, 6.285], [9.379, 9.148, 12.884], [6.72, 8.501, 10.102], [1.267, 0.123, 5.16], [1.281, 2.735, 9.785], [5.297, 0.058, 7.643], [2.272, 2.344, 8.503], [1.971, 1.234, 7.373], [5.749, 4.013, 6.869], [7.004, 6.656, 6.074], [8.215, 7.814, 10.217], [9.589, 2.03, 23.355], [3.657, 2.621, 19.178], [6.193, 3.391, 19.273], [0.456, 5.657, 19.576], [8.943, 7.574, 15.92], [3.191, 3.778, 23.782], [1.749, 7.277, 22.26], [4.34, 5.527, 23.348], [4.54, 4.008, 18.188], [1.81, 7.271, 20.065], [1.184, 2.213, 17.826], [9.587, 5.529, 23.364], [5.589, 5.528, 21.763], [5.631, 0.277, 23.729], [5.156, 1.481, 19.794], [1.151, 3.82, 20.118], [8.44, 7.28, 23.79], [5.689, 1.084, 17.84], [8.443, 0.286, 23.79], [9.947, 7.656, 19.208], [8.44, 3.778, 23.785], [4.338, 9.024, 23.354], [8.09, 7.206, 18.626], [0.339, 9.022, 21.778], [7.004, 0.474, 20.12], [0.406, 1.996, 19.674], [6.0, 3.669, 16.579], [0.382, 3.78, 23.728], [4.419, 8.071, 17.526], [3.381, 6.286, 15.596], [2.0, 9.115, 17.918], [2.867, 9.026, 21.966], [9.102, 5.286, 19.07], [1.516, 0.361, 20.21], [1.387, 3.682, 16.399], [8.118, 2.03, 21.966], [0.383, 0.279, 23.728], [7.004, 7.279, 22.257], [1.29, 5.374, 17.72], [3.191, 7.277, 23.781], [9.59, 9.028, 23.365], [2.72, 6.972, 17.295], [8.117, 9.031, 21.979], [2.863, 5.528, 21.965], [1.136, 0.431, 16.841], [0.346, 2.028, 21.773], [4.265, 10.212, 19.415], [10.16, -0.009, 18.518], [0.337, 5.532, 21.776], [2.87, 2.026, 21.972], [5.632, 3.784, 23.729], [8.085, 0.394, 18.441], [3.192, 0.275, 23.785], [0.833, 9.054, 19.574], [7.984, 1.456, 16.649], [3.364, 3.756, 16.457], [3.614, 8.728, 14.026], [7.005, 0.28, 22.262], [6.887, 7.227, 20.102], [8.116, 5.53, 21.975], [5.631, 7.274, 23.724], [4.276, 9.985, 17.416], [7.002, 3.78, 22.256], [6.092, 1.712, 15.954], [4.338, 2.027, 23.361], [7.704, 9.045, 17.997], [5.592, 2.034, 21.778], [2.965, 0.294, 16.125], [0.381, 7.28, 23.738], [5.592, 9.023, 21.771], [1.753, 3.777, 22.256], [1.754, 0.276, 22.258], [7.052, 1.596, 14.124], [4.667, 7.818, 19.905], [10.436, 2.02, 11.643], [5.553, 10.245, 15.76], [8.098, 9.484, 13.813], [3.885, 5.807, 18.552], [2.26, 7.082, 13.849], [6.438, 6.81, 14.795], [8.028, 3.768, 17.88], [5.832, 8.957, 14.082], [5.017, 0.38, 12.903], [0.927, 1.759, 15.335], [10.283, 9.85, 15.76], [9.201, 1.137, 14.561], [-0.098, 8.101, 13.746], [9.032, 2.217, 19.152], [4.846, 4.859, 14.894], [1.175, 7.589, 15.874], [2.835, 0.289, 13.548]]}, "run_times": ["melt and quench of 2 cells with the learned potential PET-MAD, 64 runs (163 atoms): 2,271 to 5,568 s each on 4 vCPUs (AMD EPYC, Intel Xeon).", "r²SCAN relaxation in VASP, 127 runs (163 atoms): 936 to 10,244 s each on 16 vCPUs (AMD EPYC, Intel Xeon).", "HSE06 single point in VASP, 4 runs (163 atoms): 1,462 to 2,427 s each on 16 vCPUs (AMD EPYC, Intel Xeon)."]}